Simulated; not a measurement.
{"material": "amorphous Sb₁₂In₉Ge₈Se₇₁", "family": "selector and phase-change alloys", "design": {"base": "Se", "second": "Ge", "second_percent": 8, "third": "Sb", "third_percent": 12, "fourth": "In", "fourth_percent": 9}, "nominal_atomic_percent": {"Ge": 8.0, "In": 9.0, "Sb": 12.0, "Se": 71.0}, "method": "One cell of this glass, which learned potentials quenched from the melt and DFT then relaxed. One cell's values scatter about the glass's. The melts were cooled under a load, which was chosen to bring six trial glasses near their measured densities. So fast a quench leaves more disorder than a real glass has, and the composition may really crystallise or unmix. VASP then calculated the cells in r²SCAN+rVV10 at one k-point, without spin. A cell counts as relaxed if no force is over 0.15 eV/Å. A learned potential proposes how the ions follow a strain or a field, and directions in which it slides are pinned. That can leave one cell's modulus a fifth too high. The moduli are Voigt's averages, an upper bound. Neighbours are counted within 0.4 Å of the sum of their covalent radii but not across four-membered rings, and their means are over the atoms. The mean bond length averages each kind of bond's median. The formation energy is from the elements' crystals and molecules, whose runs had their own cutoff and k-meshes, with no correction. The electrons' responses are plain r²SCAN's. The spectrum is of independent electrons on a finer mesh, with the empty bands raised by HSE06's shift. Tauc's line is fitted where α is 100,000 to 400,000 per cm. The index is at 1550 nm, from that spectrum alone. The index leaves out the defects' absorption, below the Tauc gap or under 0.25 eV in r²SCAN. A nearly gapless cell's index can be a fifth from the others'.", "check_against_measurements": {"summary": "Against measurements on chalcogenide films and glasses, this method's mean error, and its root-mean-square error in a change, were: density 3% low and 4% (32 cases, and 1 with no value); Young's modulus 14% low and 20% (32 cases); index 7% high and 11% (18 cases); dielectric constant κ 4% high and 24% (8 cases, and 2 with no value); Tauc gap 22% low and 29% (27 cases). Over amorphous materials of all sorts, they were 1% high and 2% for 50 bond lengths, and 1% high and 13% for 53 coordination numbers. Between like materials the Tauc gap did no better than predicting no change. There were too few cases to judge dielectric constant κ. No formation energy or thermal conductivity was compared.", "properties": {"density": {"bar": "met", "least_change_taken_as_resolved": "10%"}, "Young's modulus": {"bar": "missed, with an error in a change of 20%, against a bar of 13% and 44% for predicting no change", "least_change_taken_as_resolved": "22%"}, "refractive index": {"bar": "missed, with an error in a change of 11%, against a bar of 3.5% and 22% for predicting no change", "least_change_taken_as_resolved": "13%"}, "mean bond length": {"bar": "missed, with an error in a change of 2.7% among films, against a bar of 2% and 22% for predicting no change", "least_change_taken_as_resolved": "4%"}, "mean coordination number": {"bar": "missed, with an error in a change of 13% (15% among films), against a bar of 10% and 69% for predicting no change", "least_change_taken_as_resolved": "17%"}}, "failed": {"Tauc gap, between like materials": "an error in a change of 29%, against a bar of 9% and 24% for predicting no change"}}, "atoms_in_the_cell": {"Ge": 8, "In": 9, "Sb": 11, "Se": 69}, "density_g_per_cm3": 4.665, "youngs_modulus_gpa": 18.218, "mean_coordination": 2.619, "mean_bond_length_angstrom": 2.522, "formation_energy_ev_per_atom": -0.208, "bulk_modulus_gpa": 13.834, "shear_modulus_gpa": 7.114, "failures": [], "structure_from_the_learned_potential": {"cubic_cell_side_angstrom": 14.23, "positions_angstrom": {"Ge": [[2.188, 7.829, 1.595], [10.011, 11.002, 4.663], [12.839, 11.482, 6.962], [2.524, 5.372, 10.765], [6.874, 7.365, 11.192], [4.675, 7.016, 3.926], [6.471, 11.845, 0.049], [3.517, 10.076, 14.135]], "In": [[12.627, 3.124, 13.926], [14.092, 13.66, 10.035], [10.808, 4.643, 6.965], [5.571, 2.862, 4.128], [8.636, 13.827, 11.951], [7.938, 5.474, 4.427], [9.518, 8.4, 6.987], [10.394, 1.292, 9.348], [1.415, 12.925, 0.726]], "Sb": [[13.177, 13.847, 3.639], [13.567, 7.101, 13.046], [13.677, 3.761, 9.734], [5.217, 0.89, 0.332], [11.584, 10.43, 13.527], [13.011, 9.535, 2.504], [12.45, 4.058, 3.653], [8.507, 3.072, 1.755], [1.997, 1.847, 12.707], [2.057, 12.064, 7.618], [9.519, 5.713, 11.458]], "Se": [[2.393, 13.859, 9.489], [10.901, 1.82, 12.374], [5.358, 12.92, 1.848], [6.576, 9.873, 5.132], [10.389, 13.011, 10.262], [3.886, 12.331, 5.775], [0.199, 4.665, 7.305], [8.368, 9.112, 10.481], [12.551, 13.609, 12.213], [13.043, 1.376, 8.641], [10.453, 11.59, 6.915], [6.745, 8.171, 3.44], [5.807, 9.617, 13.854], [11.442, 2.39, 1.955], [7.726, 11.652, 4.217], [0.944, 8.658, 7.587], [3.878, 5.21, 12.77], [3.068, 9.938, 2.25], [3.723, 6.057, 2.021], [7.172, 12.255, 8.576], [13.739, 0.283, 14.129], [10.233, 8.678, 4.495], [11.589, 5.511, 13.596], [8.526, 5.87, 6.859], [4.437, 2.951, 12.368], [13.913, 9.688, 5.801], [2.778, 11.961, 12.968], [2.425, 8.065, 13.463], [12.106, 8.734, 11.638], [11.495, 2.631, 5.557], [11.491, 7.879, 8.548], [2.049, 3.856, 4.52], [8.752, 11.556, 0.542], [10.787, 3.959, 9.437], [0.818, 3.944, 13.61], [7.487, 9.355, 8.319], [0.121, 7.173, 2.442], [5.624, 3.265, 1.606], [14.01, 10.469, 0.281], [0.417, 2.673, 3.29], [9.027, 3.348, 12.64], [0.446, 6.604, 10.657], [1.021, 12.376, 3.219], [5.355, 5.247, 5.343], [5.251, 11.663, 9.757], [8.893, 5.608, 2.064], [2.148, 3.168, 9.947], [2.04, 3.112, 6.731], [9.446, 13.782, 0.188], [4.657, 8.178, 10.816], [11.194, 12.172, 2.969], [4.637, 1.393, 5.948], [7.892, 6.935, 13.271], [1.852, 6.987, 6.287], [6.978, 0.558, 8.582], [2.728, 1.142, 1.026], [6.157, 13.1, 12.314], [7.277, 5.408, 10.006], [13.562, 13.618, 6.186], [12.448, 6.631, 6.801], [10.992, 8.664, 1.132], [3.912, 6.616, 9.244], [3.398, 8.524, 5.205], [7.813, 1.799, 10.648], [3.851, 10.34, 8.383], [8.814, 0.985, 7.202], [13.423, 11.227, 9.21], [8.201, 2.676, 4.342], [3.203, 0.024, 4.649]]}}, "structure_relaxed_by_dft": {"cubic_cell_side_angstrom": 14.408, "positions_angstrom": {"Ge": [[2.293, 8.003, 1.666], [10.249, 11.018, 4.75], [13.073, 11.544, 7.093], [2.328, 5.708, 11.023], [6.86, 7.463, 11.334], [4.892, 7.149, 3.963], [6.608, 12.097, 0.011], [3.612, 10.253, 14.363]], "In": [[12.551, 3.266, 14.143], [14.277, 13.767, 10.169], [11.1, 4.604, 6.996], [5.554, 2.972, 3.941], [8.819, 14.03, 12.09], [8.09, 5.425, 4.543], [9.986, 8.43, 7.15], [10.574, 1.275, 9.449], [1.244, 12.951, 0.745]], "Sb": [[13.358, 13.943, 3.797], [13.497, 7.3, 13.385], [13.518, 3.659, 10.218], [5.051, 0.893, 0.184], [11.686, 10.636, 13.738], [13.278, 9.69, 2.539], [12.435, 3.996, 3.645], [8.591, 3.04, 1.722], [1.633, 1.777, 13.13], [2.189, 12.204, 7.731], [9.472, 5.83, 11.582]], "Se": [[2.427, 13.969, 9.625], [11.064, 1.854, 12.463], [5.567, 13.296, 1.803], [6.857, 9.884, 5.304], [10.648, 13.175, 10.444], [3.9, 12.678, 5.822], [0.491, 4.742, 8.267], [8.518, 9.059, 10.611], [12.655, 13.774, 12.329], [13.24, 1.398, 8.809], [10.678, 11.547, 7.031], [7.044, 8.185, 3.592], [5.922, 9.843, 14.076], [11.42, 2.309, 1.958], [7.964, 11.658, 4.308], [1.078, 8.822, 7.63], [3.654, 5.257, 12.976], [3.213, 10.102, 2.312], [3.862, 6.241, 2.054], [7.477, 12.437, 8.652], [13.795, 0.227, 0.029], [10.51, 8.694, 4.569], [11.518, 5.646, 13.831], [8.841, 5.897, 6.928], [3.988, 3.003, 12.369], [14.133, 9.808, 5.86], [2.883, 12.187, 13.255], [2.44, 8.258, 13.704], [12.072, 8.896, 11.876], [11.666, 2.525, 5.588], [12.093, 7.704, 8.493], [1.779, 4.178, 4.333], [8.878, 11.774, 0.589], [10.937, 4.032, 9.527], [0.598, 3.98, 13.869], [7.849, 9.363, 8.366], [0.253, 7.344, 2.587], [5.619, 3.226, 1.375], [14.191, 10.574, 0.232], [0.294, 2.785, 3.15], [9.1, 3.33, 12.663], [0.116, 6.693, 11.007], [1.02, 12.426, 3.311], [5.477, 5.262, 5.316], [5.55, 11.774, 9.763], [8.967, 5.561, 2.136], [2.11, 3.618, 9.831], [2.292, 3.132, 6.344], [9.612, 13.978, 0.176], [4.7, 8.463, 11.108], [11.378, 12.311, 3.076], [4.139, 1.643, 5.72], [7.948, 7.028, 13.412], [2.029, 7.222, 6.308], [7.196, 0.502, 8.572], [2.604, 1.07, 1.09], [6.351, 13.232, 12.382], [7.158, 5.44, 10.212], [13.681, 13.725, 6.358], [12.943, 6.405, 6.703], [11.24, 8.82, 1.174], [3.653, 7.084, 9.545], [3.709, 8.663, 5.328], [8.022, 1.84, 10.728], [4.241, 10.613, 8.187], [9.068, 0.995, 7.264], [13.607, 11.306, 9.352], [8.155, 2.569, 4.299], [2.88, 14.331, 4.464]]}}, "run_times": ["melt and quench on a learned NEP in LAMMPS, and an anneal on PET-MAD-S 1.6, 6 runs (97 to 103 atoms): 2,273 to 2,502 s each on 4 vCPUs (AMD EPYC).", "r²SCAN+rVV10 relaxation in VASP, 6 runs (97 to 103 atoms): 645 to 2,227 s each on 16 vCPUs (AMD EPYC, Intel Xeon).", "r²SCAN response to a field in VASP, 3 runs (97 to 103 atoms): 1,330 to 4,166 s each on 16 vCPUs (AMD EPYC, Intel Xeon).", "r²SCAN+rVV10 force constants in VASP, 3 runs (97 to 103 atoms): 661 to 920 s each on 16 vCPUs (AMD EPYC).", "r²SCAN+rVV10 elastic constants in VASP, with no result: 914 s on 16 vCPUs (Intel Xeon).", "HSE06 levels in VASP, 4 runs (97 to 103 atoms): 203 to 272 s each on 16 vCPUs (AMD EPYC, Intel Xeon).", "r²SCAN optical spectrum in VASP, 4 runs (97 to 103 atoms): 420 to 844 s each on 16 vCPUs (AMD EPYC, Intel Xeon).", "r²SCAN response to a field in VASP, with no result: 104 s on 16 vCPUs (AMD EPYC).", "r²SCAN+rVV10 elastic constants in VASP, 5 runs (97 to 103 atoms): 946 to 1,492 s each on 16 vCPUs (AMD EPYC, Intel Xeon)."]}